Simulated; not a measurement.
{"formula": "YCu3S3", "space_group": "P-31m", "property": "large polarons", "method": {"name": "r²SCAN, by Fröhlich's model and Feynman's solution of it, from the band masses, the Born charges and the vibrations at Γ", "program": "dft", "known_error": "In our tests on six simple semiconductors and halides, the electrons' coupling lay within 20% of the value that follows from measurements in five (listed by Devreese, arXiv:cond-mat/0004497) and was half of it in CuCl (whose measured phonon we took from memory), and holes, edges of d or f bands and compounds of Pb, Bi or Po weren't tested."}, "notes": ["Masses are in electron masses, at the polar phonons' energy from each band edge, and α is the Fröhlich coupling. The model leaves out short-range forces, which can trap a carrier whatever its α.", "The remaining notes are on the crystal's structure and ground state.", "r²SCAN puts Cu's and Ag's filled d levels too high, so such a compound's gap is typically 0.6 to 1.1 eV too narrow, and can close."], "structure": {"cell": {"a": 6.649, "c": 6.37}, "sites": [["Y", "2c", "1/3", "2/3", 0], ["Cu", "6k", 0.3399, 0, 0.3704], ["S", "6k", 0.3308, 0, 0.7475]], "relaxed_in": "r²SCAN", "starting_structure": "a guess, made by putting other elements into another crystal's structure, and relaxing or resizing it with learned potentials"}, "values": {"electron_frohlich_coupling": 0.939, "electron_polaron_binding_meV": 32, "electron_polaron_mass_m_e": 1.0, "hole_frohlich_coupling": 0.742, "hole_polaron_binding_meV": 25, "hole_polaron_mass_m_e": 0.72, "mean_longitudinal_polar_phonon_meV": 34}, "ground_state": {"method": "r²SCAN", "program": "dft", "energy_above_hull_meV_per_atom": 0, "magnetic_order": "none"}, "notes_on_the_results": {"notes": ["ε∞ is 8.84 and ε₀ is 15.1, and 1/ε∞ − 1/ε₀, as a mean over directions, is 0.0468. The longitudinal polar modes that screen most lie between 30 and 39 meV.", "Electrons, at L: the conductivity mass is 0.86, and α uses ⟨√m⟩² = 0.98. Summed over the polar modes, α is 0.94, and with a mean phonon of 34 meV the length √(ħ/2mω) is 10.7 Å. The polaron is bound by 32.1 meV, and its mass is 1.0. With the band's anisotropy, the coupling is taken to add to the polaron's mass as α = 1.09 would in a round band. By direction and band, the masses run from about 0.51 to 2.9 or more, so one mass stands for them only roughly.", "Holes, at Γ: the conductivity mass is 0.63, and α uses ⟨√m⟩² = 0.61, over 2 bands. Summed over the polar modes, α is 0.74, and with a mean phonon of 34 meV the length √(ħ/2mω) is 13.6 Å. The polaron is bound by 25.4 meV, and its mass is 0.72. By direction and band, the masses run from about 0.22 to 1.4 or more, so one mass stands for them only roughly."]}, "run_times": {"this_property": ["r²SCAN DFPT Γ-point phonons, permittivity and Born charges with their ground state (14 atoms, 80 k-points, further k-points of its own for the field's response): 32 s on 16 vCPUs (AMD EPYC).", "r²SCAN single point with band energies (14 atoms, 4×4×4 k-mesh, bands at 98 k-points): 25 s on 16 vCPUs (Intel Xeon).", "r²SCAN single point with band energies (14 atoms, 4×4×4 k-mesh, bands at 56 k-points): 42 s on 4 vCPUs (Intel Xeon).", "Together these used 18 vCPU-minutes."]}}